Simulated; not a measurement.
{"material": "amorphous Ba₂Sc₂O₅ on GaN", "family": "amorphous insulators on GaN and silicon carbide", "design": {"channel": "GaN", "host": "Ba", "guest": "Sc", "share": 0.5, "nitrogen": 0}, "what": "one periodic stack of amorphous Ba₂Sc₂O₅ and GaN(0001), with two interfaces", "formula": "Ba22Ga120Sc22H18N120O64", "method": "Quenched from the melt with the learned potential PET-MAD, and partly relaxed in r²SCAN with the channel's inner planes held. The barriers use this stack's line-up, HSE06 edges for the channel, and dielectric-dependent PBE0 edges for the vibrating glass. The channel is two mirrored halves, whose backs are capped with hydrogen and face each other across a gap.", "check_against_measurements": {"summary": "Barriers for holes were compared with 18 photoemission values from three groups, mostly of simple oxides on GaN. A change of insulator within one group's values was 0.63 eV off, against 1.03 eV for predicting no change, but among the metal oxides alone it was hardly better than predicting no change. Barriers for electrons failed the same check (1.6 eV off, no better than no change), and oxynitrides, the interface's own dipole and the other properties are unchecked.", "properties": {"barrier for holes": {"bar": "missed, with an error in a change of 0.63 eV, where 0.5 was allowed and predicting no change gives 1.03", "least_change_taken_as_resolved": "0.65 eV"}}, "failed": {"barrier for electrons": "an error in a change of 1.63 eV, against a bar of 0.50 and 1.60 for predicting no change"}}, "known_limit": "Against 12 measured cases on GaN and SiC, ten of this method's conduction edges were within about 0.8 eV, as often high as low. MgO's was about 3 eV too low, and that of an oxide of Al and Ti 1.5 eV too high. So a change in the barrier for electrons between insulators was no better than predicting none.", "caveats": ["By our own rule, a cell is partly crystallised if its cations' strongest Bragg peak is over half a perfect crystal's. Glassy ones have 0.15 to 0.4 of it, and some lie between.", "The hybrid's gaps of these glasses can miss those of real films by about 2 eV either way. Silica's is 9.9 eV against a measured 8.9 (Afanas'ev and Stesmans, 2000), and MgO's barriers on GaN are 2.3 eV for holes and 0.1 for electrons, against a measured 1.2 and 2.8 (Supardan and colleagues, 2019)."], "quench_ps": 13.8, "partly_crystallised": false, "strongest_bragg_peak_of_the_cations": 0.264, "barriers_ev": {"electrons": 1.011, "holes": 0.573}, "r2scan_gap_at_one_k_point_ev": 1.972, "largest_force_left_ev_angstrom": 0.118, "structure_from_learned_potential": {"lattice_angstrom": [[9.567, 5.524, 0.0], [-9.567, 5.524, 0.0], [0.0, 0.0, 49.805]], "sites_fractional": [["Ga", 0.0014, 0.5031, 0.5645], ["Ga", 0.1661, 0.8352, 0.5631], ["Ga", 0.0, 0.006, 0.563], ["Ga", 0.1665, 0.336, 0.5633], ["Ga", 0.3361, 0.6697, 0.5619], ["Ga", 0.3352, 0.1701, 0.5636], ["Ga", 0.5022, 0.5006, 0.5627], ["Ga", 0.6695, 0.8364, 0.5629], ["Ga", 0.5005, 0.0012, 0.5641], ["Ga", 0.6678, 0.3395, 0.5635], ["Ga", 0.8345, 0.6681, 0.5652], ["Ga", 0.8348, 0.1701, 0.5631], ["N", 0.1676, 0.6689, 0.5507], ["N", 0.3337, 0.0019, 0.551], ["N", 0.1687, 0.1699, 0.5504], ["N", 0.3346, 0.5013, 0.5505], ["N", 0.5022, 0.8372, 0.5502], ["N", 0.5007, 0.3345, 0.5501], ["N", 0.6694, 0.6682, 0.5506], ["N", 0.8337, 0.0036, 0.5502], ["N", 0.6664, 0.1701, 0.5511], ["N", 0.8359, 0.503, 0.5511], ["N", 0.0003, 0.8373, 0.551], ["N", 0.0005, 0.3373, 0.5504], ["Ga", 0.1663, 0.6666, 0.5113], ["Ga", 0.3336, 0.0003, 0.5115], ["Ga", 0.1671, 0.167, 0.5113], ["Ga", 0.3334, 0.4998, 0.5111], ["Ga", 0.5006, 0.8344, 0.5111], ["Ga", 0.5001, 0.3332, 0.5111], ["Ga", 0.6676, 0.6669, 0.5114], ["Ga", 0.8334, 0.0005, 0.5111], ["Ga", 0.6665, 0.1671, 0.5116], ["Ga", 0.8339, 0.5006, 0.5117], ["Ga", 0.9997, 0.8335, 0.5116], ["Ga", 0.0, 0.3341, 0.5113], ["N", 0.0, 0.5, 0.4984], ["N", 0.1667, 0.8333, 0.4984], ["N", 0.0, 0.0, 0.4984], ["N", 0.1667, 0.3333, 0.4984], ["N", 0.3333, 0.6667, 0.4984], ["N", 0.3333, 0.1667, 0.4984], ["N", 0.5, 0.5, 0.4984], ["N", 0.6667, 0.8333, 0.4984], ["N", 0.5, 0.0, 0.4984], ["N", 0.6667, 0.3333, 0.4984], ["N", 0.8333, 0.6667, 0.4984], ["N", 0.8333, 0.1667, 0.4984], ["Ga", 0.0, 0.5, 0.4591], ["Ga", 0.1667, 0.8333, 0.4591], ["Ga", 0.0, 0.0, 0.4591], ["Ga", 0.1667, 0.3333, 0.4591], ["Ga", 0.3333, 0.6667, 0.4591], ["Ga", 0.3333, 0.1667, 0.4591], ["Ga", 0.5, 0.5, 0.4591], ["Ga", 0.6667, 0.8333, 0.4591], ["Ga", 0.5, 0.0, 0.4591], ["Ga", 0.6667, 0.3333, 0.4591], ["Ga", 0.8333, 0.6667, 0.4591], ["Ga", 0.8333, 0.1667, 0.4591], ["N", 0.1667, 0.6667, 0.4462], ["N", 0.3333, 1.0, 0.4462], ["N", 0.1667, 0.1667, 0.4462], ["N", 0.3333, 0.5, 0.4462], ["N", 0.5, 0.8333, 0.4462], ["N", 0.5, 0.3333, 0.4462], ["N", 0.6667, 0.6667, 0.4462], ["N", 0.8333, 1.0, 0.4462], ["N", 0.6667, 0.1667, 0.4462], ["N", 0.8333, 0.5, 0.4462], ["N", 0.0, 0.8333, 0.4462], ["N", 1.0, 0.3333, 0.4462], ["Ga", 0.1667, 0.6667, 0.4069], ["Ga", 0.3333, 1.0, 0.4069], ["Ga", 0.1667, 0.1667, 0.4069], ["Ga", 0.3333, 0.5, 0.4069], ["Ga", 0.5, 0.8333, 0.4069], ["Ga", 0.5, 0.3333, 0.4069], ["Ga", 0.6667, 0.6667, 0.4069], ["Ga", 0.8333, 1.0, 0.4069], ["Ga", 0.6667, 0.1667, 0.4069], ["Ga", 0.8333, 0.5, 0.4069], ["Ga", 0.0, 0.8333, 0.4069], ["Ga", 1.0, 0.3333, 0.4069], ["N", 0.0, 0.5, 0.3941], ["N", 0.1667, 0.8333, 0.3941], ["N", 0.0, 0.0, 0.3941], ["N", 0.1667, 0.3333, 0.3941], ["N", 0.3333, 0.6667, 0.3941], ["N", 0.3333, 0.1667, 0.3941], ["N", 0.5, 0.5, 0.3941], ["N", 0.6667, 0.8333, 0.3941], ["N", 0.5, 0.0, 0.3941], ["N", 0.6667, 0.3333, 0.3941], ["N", 0.8333, 0.6667, 0.3941], ["N", 0.8333, 0.1667, 0.3941], ["Ga", 0.0, 0.5, 0.3548], ["Ga", 0.1667, 0.8333, 0.3548], ["Ga", 0.0, 0.0, 0.3548], ["Ga", 0.1667, 0.3333, 0.3548], ["Ga", 0.3333, 0.6667, 0.3548], ["Ga", 0.3333, 0.1667, 0.3548], ["Ga", 0.5, 0.5, 0.3548], ["Ga", 0.6667, 0.8333, 0.3548], ["Ga", 0.5, 0.0, 0.3548], ["Ga", 0.6667, 0.3333, 0.3548], ["Ga", 0.8333, 0.6667, 0.3548], ["Ga", 0.8333, 0.1667, 0.3548], ["N", 0.1667, 0.6667, 0.3419], ["N", 0.3333, 1.0, 0.3419], ["N", 0.1667, 0.1667, 0.3419], ["N", 0.3333, 0.5, 0.3419], ["N", 0.5, 0.8333, 0.3419], ["N", 0.5, 0.3333, 0.3419], ["N", 0.6667, 0.6667, 0.3419], ["N", 0.8333, 1.0, 0.3419], ["N", 0.6667, 0.1667, 0.3419], ["N", 0.8333, 0.5, 0.3419], ["N", 0.0, 0.8333, 0.3419], ["N", 1.0, 0.3333, 0.3419], ["H", 0.3333, 1.0, 0.3214], ["H", 0.1667, 0.1667, 0.3214], ["H", 0.3333, 0.5, 0.3214], ["H", 0.5, 0.8333, 0.3214], ["H", 0.6667, 0.6667, 0.3214], ["H", 0.6667, 0.1667, 0.3214], ["H", 0.8333, 0.5, 0.3214], ["H", 0.0, 0.8333, 0.3214], ["H", 1.0, 0.3333, 0.3214], ["Ga", 0.9963, 0.5144, 0.0053], ["Ga", 0.1519, 0.8165, 0.0025], ["Ga", 0.0009, 0.9953, 0.9972], ["Ga", 0.1611, 0.3324, 0.9963], ["Ga", 0.3365, 0.6676, 0.9976], ["Ga", 0.3321, 0.1625, 0.9976], ["Ga", 0.5013, 0.4976, 0.9977], ["Ga", 0.6686, 0.8372, 0.9977], ["Ga", 0.4986, 0.9945, 0.0013], ["Ga", 0.6656, 0.3309, 0.999], ["Ga", 0.8507, 0.6692, 0.0026], ["Ga", 0.8301, 0.1688, 0.0077], ["N", 0.1741, 0.6646, 0.0149], ["N", 0.3253, 0.9908, 0.0115], ["N", 0.1652, 0.1668, 0.0104], ["N", 0.3314, 0.4977, 0.0106], ["N", 0.5016, 0.8289, 0.0131], ["N", 0.4977, 0.3292, 0.012], ["N", 0.6755, 0.6699, 0.0102], ["N", 0.8365, 0.0032, 0.0119], ["N", 0.6623, 0.165, 0.0146], ["N", 0.823, 0.4935, 0.0154], ["N", 0.0021, 0.8399, 0.0155], ["N", 0.998, 0.3405, 0.0121], ["Ga", 0.1699, 0.6677, 0.0535], ["Ga", 0.3322, 0.9997, 0.0516], ["Ga", 0.1668, 0.1666, 0.0505], ["Ga", 0.3332, 0.4999, 0.0506], ["Ga", 0.5, 0.832, 0.0519], ["Ga", 0.4993, 0.333, 0.0512], ["Ga", 0.667, 0.6667, 0.051], ["Ga", 0.8338, 0.9975, 0.0522], ["Ga", 0.6644, 0.167, 0.0535], ["Ga", 0.8305, 0.4985, 0.0539], ["Ga", 0.0004, 0.8349, 0.0536], ["Ga", 0.0026, 0.3355, 0.0528], ["N", 0.0, 0.5, 0.065], ["N", 0.1667, 0.8333, 0.065], ["N", 0.0, 0.0, 0.065], ["N", 0.1667, 0.3333, 0.065], ["N", 0.3333, 0.6667, 0.065], ["N", 0.3333, 0.1667, 0.065], ["N", 0.5, 0.5, 0.065], ["N", 0.6667, 0.8333, 0.065], ["N", 0.5, 0.0, 0.065], ["N", 0.6667, 0.3333, 0.065], ["N", 0.8333, 0.6667, 0.065], ["N", 0.8333, 0.1667, 0.065], ["Ga", 0.0, 0.5, 0.1043], ["Ga", 0.1667, 0.8333, 0.1043], ["Ga", 0.0, 0.0, 0.1043], ["Ga", 0.1667, 0.3333, 0.1043], ["Ga", 0.3333, 0.6667, 0.1043], ["Ga", 0.3333, 0.1667, 0.1043], ["Ga", 0.5, 0.5, 0.1043], ["Ga", 0.6667, 0.8333, 0.1043], ["Ga", 0.5, 0.0, 0.1043], ["Ga", 0.6667, 0.3333, 0.1043], ["Ga", 0.8333, 0.6667, 0.1043], ["Ga", 0.8333, 0.1667, 0.1043], ["N", 0.1667, 0.6667, 0.1171], ["N", 0.3333, 1.0, 0.1171], ["N", 0.1667, 0.1667, 0.1171], ["N", 0.3333, 0.5, 0.1171], ["N", 0.5, 0.8333, 0.1171], ["N", 0.5, 0.3333, 0.1171], ["N", 0.6667, 0.6667, 0.1171], ["N", 0.8333, 1.0, 0.1171], ["N", 0.6667, 0.1667, 0.1171], ["N", 0.8333, 0.5, 0.1171], ["N", 0.0, 0.8333, 0.1171], ["N", 1.0, 0.3333, 0.1171], ["Ga", 0.1667, 0.6667, 0.1564], ["Ga", 0.3333, 1.0, 0.1564], ["Ga", 0.1667, 0.1667, 0.1564], ["Ga", 0.3333, 0.5, 0.1564], ["Ga", 0.5, 0.8333, 0.1564], ["Ga", 0.5, 0.3333, 0.1564], ["Ga", 0.6667, 0.6667, 0.1564], ["Ga", 0.8333, 1.0, 0.1564], ["Ga", 0.6667, 0.1667, 0.1564], ["Ga", 0.8333, 0.5, 0.1564], ["Ga", 0.0, 0.8333, 0.1564], ["Ga", 1.0, 0.3333, 0.1564], ["N", 0.0, 0.5, 0.1693], ["N", 0.1667, 0.8333, 0.1693], ["N", 0.0, 0.0, 0.1693], ["N", 0.1667, 0.3333, 0.1693], ["N", 0.3333, 0.6667, 0.1693], ["N", 0.3333, 0.1667, 0.1693], ["N", 0.5, 0.5, 0.1693], ["N", 0.6667, 0.8333, 0.1693], ["N", 0.5, 0.0, 0.1693], ["N", 0.6667, 0.3333, 0.1693], ["N", 0.8333, 0.6667, 0.1693], ["N", 0.8333, 0.1667, 0.1693], ["Ga", 0.0, 0.5, 0.2086], ["Ga", 0.1667, 0.8333, 0.2086], ["Ga", 0.0, 0.0, 0.2086], ["Ga", 0.1667, 0.3333, 0.2086], ["Ga", 0.3333, 0.6667, 0.2086], ["Ga", 0.3333, 0.1667, 0.2086], ["Ga", 0.5, 0.5, 0.2086], ["Ga", 0.6667, 0.8333, 0.2086], ["Ga", 0.5, 0.0, 0.2086], ["Ga", 0.6667, 0.3333, 0.2086], ["Ga", 0.8333, 0.6667, 0.2086], ["Ga", 0.8333, 0.1667, 0.2086], ["N", 0.1667, 0.6667, 0.2214], ["N", 0.3333, 1.0, 0.2214], ["N", 0.1667, 0.1667, 0.2214], ["N", 0.3333, 0.5, 0.2214], ["N", 0.5, 0.8333, 0.2214], ["N", 0.5, 0.3333, 0.2214], ["N", 0.6667, 0.6667, 0.2214], ["N", 0.8333, 1.0, 0.2214], ["N", 0.6667, 0.1667, 0.2214], ["N", 0.8333, 0.5, 0.2214], ["N", 0.0, 0.8333, 0.2214], ["N", 1.0, 0.3333, 0.2214], ["H", 0.3333, 1.0, 0.2419], ["H", 0.1667, 0.1667, 0.2419], ["H", 0.3333, 0.5, 0.2419], ["H", 0.5, 0.8333, 0.2419], ["H", 0.6667, 0.6667, 0.2419], ["H", 0.6667, 0.1667, 0.2419], ["H", 0.8333, 0.5, 0.2419], ["H", 0.0, 0.8333, 0.2419], ["H", 1.0, 0.3333, 0.2419], ["O", 0.7613, 0.8705, 0.852], ["O", 0.4583, 0.6482, 0.848], ["Sc", 0.1076, 0.6362, 0.8138], ["Ba", 0.1262, 0.9074, 0.6852], ["Sc", 0.51, 0.6661, 0.6159], ["Sc", 0.2006, 0.6738, 0.621], ["O", 0.3016, 0.4708, 0.7032], ["O", 0.1069, 0.6046, 0.7408], ["Ba", 0.4233, 0.0895, 0.825], ["Ba", 0.2468, 0.4262, 0.8267], ["Sc", 0.6654, 0.1917, 0.618], ["O", 0.2738, 0.8292, 0.6491], ["O", 0.9794, 0.9419, 0.9622], ["O", 0.1992, 0.9669, 0.8552], ["O", 0.6624, 0.349, 0.6014], ["Sc", 0.5435, 0.375, 0.8772], ["O", 0.521, 0.2579, 0.9089], ["O", 0.1449, 0.3195, 0.5999], ["O", 0.374, 0.5262, 0.7722], ["Ba", 0.878, 0.2433, 0.6957], ["Ba", 0.9021, 0.544, 0.8691], ["O", 0.6657, 0.8557, 0.9611], ["O", 0.0224, 0.5108, 0.6022], ["Ba", 0.8384, 0.125, 0.8528], ["Ba", 0.8085, 0.886, 0.7418], ["Ba", 0.7816, 0.9867, 0.639], ["O", 0.5008, 0.0148, 0.6015], ["O", 0.1272, 0.5677, 0.8485], ["O", 0.0842, 0.6839, 0.907], ["O", 0.4833, 0.1573, 0.7767], ["O", 0.8313, 0.1812, 0.6002], ["O", 0.3347, 0.3367, 0.6453], ["Ba", 0.0602, 0.5287, 0.9418], ["Sc", 0.693, 0.486, 0.7176], ["Ba", 0.1589, 0.9289, 0.9286], ["O", 0.5181, 0.4206, 0.7398], ["O", 0.82, 0.2847, 0.6462], ["O", 0.0518, 0.2258, 0.6527], ["Sc", 0.1751, 0.1828, 0.6227], ["Ba", 0.3176, 0.7761, 0.876], ["O", 0.5295, 0.0127, 0.9657], ["O", 0.889, 0.6334, 0.6985], ["O", 0.6368, 0.2935, 0.8574], ["O", 0.1669, 0.8323, 0.6011], ["O", 0.3543, 0.308, 0.8633], ["Sc", 0.9939, 0.8551, 0.6184], ["Sc", 0.5276, 0.1692, 0.9446], ["O", 0.1003, 0.4843, 0.7919], ["O", 0.3235, 0.6977, 0.9612], ["Ba", 0.4021, 0.77, 0.6866], ["O", 0.6699, 0.5795, 0.8858], ["O", 0.7841, 0.1835, 0.8983], ["O", 0.8772, 0.8141, 0.6534], ["Sc", 0.2689, 0.6347, 0.7651], ["Sc", 0.594, 0.1285, 0.8868], ["O", 0.4625, 0.985, 0.9157], ["Ba", 0.8913, 0.3656, 0.7638], ["O", 0.6628, 0.8289, 0.5997], ["O", 0.5084, 0.5018, 0.9616], ["O", 0.8172, 0.1286, 0.7427], ["Sc", 0.4971, 0.847, 0.941], ["Sc", 0.6123, 0.7203, 0.8737], ["Sc", 0.6923, 0.6727, 0.6712], ["O", 0.0689, 0.1529, 0.8385], ["Ba", 0.5504, 0.0219, 0.7438], ["O", 0.5022, 0.1723, 0.644], ["O", 0.2983, 0.7702, 0.7958], ["O", 0.4404, 0.7452, 0.7388], ["Sc", 0.5445, 0.1532, 0.6833], ["Sc", 0.9892, 0.6893, 0.7341], ["Sc", 0.3326, 0.0011, 0.6239], ["O", 0.1043, 0.1078, 0.905], ["O", 0.5064, 0.5005, 0.6], ["O", 0.5458, 0.7589, 0.9089], ["Ba", 0.8692, 0.5368, 0.6442], ["O", 0.3807, 0.0499, 0.7067], ["O", 0.1176, 0.3185, 0.9603], ["O", 0.9986, 0.6653, 0.9776], ["O", 0.9277, 0.6335, 0.8196], ["O", 0.9986, 0.0151, 0.6007], ["O", 0.8592, 0.6775, 0.6015], ["O", 0.1605, 0.5178, 0.6485], ["Ba", 0.3195, 0.1693, 0.7463], ["O", 0.6857, 0.3064, 0.7072], ["O", 0.3507, 0.1539, 0.9606], ["O", 0.3488, 0.675, 0.5996], ["Ba", 0.7135, 0.6732, 0.938], ["O", 0.7377, 0.7829, 0.7871], ["Sc", 0.2308, 0.4008, 0.6668], ["Ba", 0.32, 0.3395, 0.9305], ["Ba", 0.6416, 0.5241, 0.7877], ["Sc", 0.504, 0.3565, 0.6264], ["O", 0.0486, 0.8914, 0.7375], ["Ba", 0.5541, 0.8185, 0.8113], ["Sc", 0.4478, 0.5561, 0.7321], ["O", 0.5478, 0.9979, 0.8548], ["O", 0.3387, 0.1783, 0.6012], ["O", 0.1664, 0.0119, 0.6404], ["O", 0.562, 0.7265, 0.6539], ["O", 0.6942, 0.3251, 0.9633], ["O", 0.8105, 0.5477, 0.7514], ["Ba", 0.9481, 0.8748, 0.8204], ["Ba", 0.9044, 0.0967, 0.9346], ["O", 0.6287, 0.0327, 0.6849], ["Sc", 0.0026, 0.3377, 0.6227], ["Sc", 0.1757, 0.1239, 0.8671], ["O", 0.6406, 0.657, 0.7102], ["O", 0.6314, 0.4866, 0.6566]]}, "structure_after_r2scan": {"lattice_angstrom": [[9.567, 5.524, 0.0], [-9.567, 5.524, 0.0], [0.0, 0.0, 49.805]], "sites_fractional": [["Ga", 0.0012, 0.5015, 0.5643], ["Ga", 0.1663, 0.8339, 0.563], ["Ga", 0.0, 0.0045, 0.5629], ["Ga", 0.166, 0.3343, 0.5633], ["Ga", 0.3373, 0.6684, 0.5623], ["Ga", 0.335, 0.1687, 0.5636], ["Ga", 0.5021, 0.4992, 0.5627], ["Ga", 0.6695, 0.8351, 0.5632], ["Ga", 0.5003, 0.0001, 0.564], ["Ga", 0.6679, 0.3381, 0.5636], ["Ga", 0.8345, 0.6673, 0.5648], ["Ga", 0.8343, 0.1685, 0.5632], ["N", 0.1684, 0.6676, 0.5508], ["N", 0.3337, 0.0009, 0.5509], ["N", 0.1688, 0.1688, 0.5504], ["N", 0.3345, 0.5001, 0.5505], ["N", 0.5025, 0.8361, 0.5503], ["N", 0.5009, 0.3333, 0.5502], ["N", 0.669, 0.6673, 0.5505], ["N", 0.8337, 0.0025, 0.5503], ["N", 0.6664, 0.1692, 0.551], ["N", 0.8358, 0.5018, 0.551], ["N", 0.0008, 0.8364, 0.5507], ["N", 0.0002, 0.3358, 0.5503], ["Ga", 0.1666, 0.6665, 0.5115], ["Ga", 0.3336, 0.0003, 0.5116], ["Ga", 0.1671, 0.167, 0.5114], ["Ga", 0.3334, 0.4996, 0.5113], ["Ga", 0.5006, 0.8342, 0.5113], ["Ga", 0.5002, 0.3331, 0.5112], ["Ga", 0.6675, 0.6669, 0.5115], ["Ga", 0.8333, 0.0004, 0.5112], ["Ga", 0.6665, 0.1671, 0.5117], ["Ga", 0.8338, 0.5004, 0.5117], ["Ga", 0.9998, 0.8336, 0.5116], ["Ga", 1.0, 0.3339, 0.5114], ["N", 0.0, 0.5, 0.4984], ["N", 0.1667, 0.8333, 0.4984], ["N", 0.0, 0.0, 0.4984], ["N", 0.1667, 0.3333, 0.4984], ["N", 0.3333, 0.6667, 0.4984], ["N", 0.3333, 0.1667, 0.4984], ["N", 0.5, 0.5, 0.4984], ["N", 0.6667, 0.8333, 0.4984], ["N", 0.5, 0.0, 0.4984], ["N", 0.6667, 0.3333, 0.4984], ["N", 0.8333, 0.6667, 0.4984], ["N", 0.8333, 0.1667, 0.4984], ["Ga", 0.0, 0.5, 0.4591], ["Ga", 0.1667, 0.8333, 0.4591], ["Ga", 0.0, 0.0, 0.4591], ["Ga", 0.1667, 0.3333, 0.4591], ["Ga", 0.3333, 0.6667, 0.4591], ["Ga", 0.3333, 0.1667, 0.4591], ["Ga", 0.5, 0.5, 0.4591], ["Ga", 0.6667, 0.8333, 0.4591], ["Ga", 0.5, 0.0, 0.4591], ["Ga", 0.6667, 0.3333, 0.4591], ["Ga", 0.8333, 0.6667, 0.4591], ["Ga", 0.8333, 0.1667, 0.4591], ["N", 0.1667, 0.6667, 0.4462], ["N", 0.3333, 1.0, 0.4462], ["N", 0.1667, 0.1667, 0.4462], ["N", 0.3333, 0.5, 0.4462], ["N", 0.5, 0.8333, 0.4462], ["N", 0.5, 0.3333, 0.4462], ["N", 0.6667, 0.6667, 0.4462], ["N", 0.8333, 1.0, 0.4462], ["N", 0.6667, 0.1667, 0.4462], ["N", 0.8333, 0.5, 0.4462], ["N", 0.0, 0.8333, 0.4462], ["N", 1.0, 0.3333, 0.4462], ["Ga", 0.1667, 0.6667, 0.4069], ["Ga", 0.3333, 1.0, 0.4069], ["Ga", 0.1667, 0.1667, 0.4069], ["Ga", 0.3333, 0.5, 0.4069], ["Ga", 0.5, 0.8333, 0.4069], ["Ga", 0.5, 0.3333, 0.4069], ["Ga", 0.6667, 0.6667, 0.4069], ["Ga", 0.8333, 1.0, 0.4069], ["Ga", 0.6667, 0.1667, 0.4069], ["Ga", 0.8333, 0.5, 0.4069], ["Ga", 0.0, 0.8333, 0.4069], ["Ga", 1.0, 0.3333, 0.4069], ["N", 0.0, 0.5, 0.3941], ["N", 0.1667, 0.8333, 0.3941], ["N", 0.0, 0.0, 0.3941], ["N", 0.1667, 0.3333, 0.3941], ["N", 0.3333, 0.6667, 0.3941], ["N", 0.3333, 0.1667, 0.3941], ["N", 0.5, 0.5, 0.3941], ["N", 0.6667, 0.8333, 0.3941], ["N", 0.5, 0.0, 0.3941], ["N", 0.6667, 0.3333, 0.3941], ["N", 0.8333, 0.6667, 0.3941], ["N", 0.8333, 0.1667, 0.3941], ["Ga", 0.0, 0.5, 0.3548], ["Ga", 0.1667, 0.8333, 0.3548], ["Ga", 0.0, 0.0, 0.3548], ["Ga", 0.1667, 0.3333, 0.3548], ["Ga", 0.3333, 0.6667, 0.3548], ["Ga", 0.3333, 0.1667, 0.3548], ["Ga", 0.5, 0.5, 0.3548], ["Ga", 0.6667, 0.8333, 0.3548], ["Ga", 0.5, 0.0, 0.3548], ["Ga", 0.6667, 0.3333, 0.3548], ["Ga", 0.8333, 0.6667, 0.3548], ["Ga", 0.8333, 0.1667, 0.3548], ["N", 0.1667, 0.6667, 0.3419], ["N", 0.3333, 1.0, 0.3419], ["N", 0.1667, 0.1667, 0.3419], ["N", 0.3333, 0.5, 0.3419], ["N", 0.5, 0.8333, 0.3419], ["N", 0.5, 0.3333, 0.3419], ["N", 0.6667, 0.6667, 0.3419], ["N", 0.8333, 1.0, 0.3419], ["N", 0.6667, 0.1667, 0.3419], ["N", 0.8333, 0.5, 0.3419], ["N", 0.0, 0.8333, 0.3419], ["N", 1.0, 0.3333, 0.3419], ["H", 0.3333, 1.0, 0.3214], ["H", 0.1667, 0.1667, 0.3214], ["H", 0.3333, 0.5, 0.3214], ["H", 0.5, 0.8333, 0.3214], ["H", 0.6667, 0.6667, 0.3214], ["H", 0.6667, 0.1667, 0.3214], ["H", 0.8333, 0.5, 0.3214], ["H", 0.0, 0.8333, 0.3214], ["H", 1.0, 0.3333, 0.3214], ["Ga", 0.9961, 0.5144, 0.0046], ["Ga", 0.1522, 0.8163, 0.0022], ["Ga", 0.0011, 0.9946, 0.9971], ["Ga", 0.1605, 0.3314, 0.9964], ["Ga", 0.3357, 0.6674, 0.9978], ["Ga", 0.3318, 0.1617, 0.9978], ["Ga", 0.4997, 0.4963, 0.9975], ["Ga", 0.6677, 0.8359, 0.997], ["Ga", 0.499, 0.9943, 0.0008], ["Ga", 0.6643, 0.3305, 0.9987], ["Ga", 0.8507, 0.6689, 0.0017], ["Ga", 0.8299, 0.1686, 0.007], ["N", 0.1734, 0.6645, 0.0149], ["N", 0.326, 0.9903, 0.0115], ["N", 0.1651, 0.1663, 0.0107], ["N", 0.3309, 0.4974, 0.0108], ["N", 0.5018, 0.8289, 0.0129], ["N", 0.4971, 0.3288, 0.0121], ["N", 0.6749, 0.6688, 0.0099], ["N", 0.8358, 0.0024, 0.0117], ["N", 0.6623, 0.1649, 0.0143], ["N", 0.8229, 0.4935, 0.0151], ["N", 0.0019, 0.8383, 0.0154], ["N", 0.9978, 0.3404, 0.0121], ["Ga", 0.1697, 0.6677, 0.0534], ["Ga", 0.3321, 0.9994, 0.0514], ["Ga", 0.1668, 0.1666, 0.0505], ["Ga", 0.333, 0.4999, 0.0505], ["Ga", 0.5, 0.832, 0.0516], ["Ga", 0.4993, 0.3329, 0.0512], ["Ga", 0.6673, 0.6667, 0.0506], ["Ga", 0.8337, 0.9975, 0.0519], ["Ga", 0.6644, 0.167, 0.0531], ["Ga", 0.8304, 0.4986, 0.0535], ["Ga", 0.0003, 0.8346, 0.0534], ["Ga", 0.0024, 0.3355, 0.0526], ["N", 0.0, 0.5, 0.065], ["N", 0.1667, 0.8333, 0.065], ["N", 0.0, 0.0, 0.065], ["N", 0.1667, 0.3333, 0.065], ["N", 0.3333, 0.6667, 0.065], ["N", 0.3333, 0.1667, 0.065], ["N", 0.5, 0.5, 0.065], ["N", 0.6667, 0.8333, 0.065], ["N", 0.5, 0.0, 0.065], ["N", 0.6667, 0.3333, 0.065], ["N", 0.8333, 0.6667, 0.065], ["N", 0.8333, 0.1667, 0.065], ["Ga", 0.0, 0.5, 0.1043], ["Ga", 0.1667, 0.8333, 0.1043], ["Ga", 0.0, 0.0, 0.1043], ["Ga", 0.1667, 0.3333, 0.1043], ["Ga", 0.3333, 0.6667, 0.1043], ["Ga", 0.3333, 0.1667, 0.1043], ["Ga", 0.5, 0.5, 0.1043], ["Ga", 0.6667, 0.8333, 0.1043], ["Ga", 0.5, 0.0, 0.1043], ["Ga", 0.6667, 0.3333, 0.1043], ["Ga", 0.8333, 0.6667, 0.1043], ["Ga", 0.8333, 0.1667, 0.1043], ["N", 0.1667, 0.6667, 0.1171], ["N", 0.3333, 1.0, 0.1171], ["N", 0.1667, 0.1667, 0.1171], ["N", 0.3333, 0.5, 0.1171], ["N", 0.5, 0.8333, 0.1171], ["N", 0.5, 0.3333, 0.1171], ["N", 0.6667, 0.6667, 0.1171], ["N", 0.8333, 1.0, 0.1171], ["N", 0.6667, 0.1667, 0.1171], ["N", 0.8333, 0.5, 0.1171], ["N", 0.0, 0.8333, 0.1171], ["N", 1.0, 0.3333, 0.1171], ["Ga", 0.1667, 0.6667, 0.1564], ["Ga", 0.3333, 1.0, 0.1564], ["Ga", 0.1667, 0.1667, 0.1564], ["Ga", 0.3333, 0.5, 0.1564], ["Ga", 0.5, 0.8333, 0.1564], ["Ga", 0.5, 0.3333, 0.1564], ["Ga", 0.6667, 0.6667, 0.1564], ["Ga", 0.8333, 1.0, 0.1564], ["Ga", 0.6667, 0.1667, 0.1564], ["Ga", 0.8333, 0.5, 0.1564], ["Ga", 0.0, 0.8333, 0.1564], ["Ga", 1.0, 0.3333, 0.1564], ["N", 0.0, 0.5, 0.1693], ["N", 0.1667, 0.8333, 0.1693], ["N", 0.0, 0.0, 0.1693], ["N", 0.1667, 0.3333, 0.1693], ["N", 0.3333, 0.6667, 0.1693], ["N", 0.3333, 0.1667, 0.1693], ["N", 0.5, 0.5, 0.1693], ["N", 0.6667, 0.8333, 0.1693], ["N", 0.5, 0.0, 0.1693], ["N", 0.6667, 0.3333, 0.1693], ["N", 0.8333, 0.6667, 0.1693], ["N", 0.8333, 0.1667, 0.1693], ["Ga", 0.0, 0.5, 0.2086], ["Ga", 0.1667, 0.8333, 0.2086], ["Ga", 0.0, 0.0, 0.2086], ["Ga", 0.1667, 0.3333, 0.2086], ["Ga", 0.3333, 0.6667, 0.2086], ["Ga", 0.3333, 0.1667, 0.2086], ["Ga", 0.5, 0.5, 0.2086], ["Ga", 0.6667, 0.8333, 0.2086], ["Ga", 0.5, 0.0, 0.2086], ["Ga", 0.6667, 0.3333, 0.2086], ["Ga", 0.8333, 0.6667, 0.2086], ["Ga", 0.8333, 0.1667, 0.2086], ["N", 0.1667, 0.6667, 0.2214], ["N", 0.3333, 1.0, 0.2214], ["N", 0.1667, 0.1667, 0.2214], ["N", 0.3333, 0.5, 0.2214], ["N", 0.5, 0.8333, 0.2214], ["N", 0.5, 0.3333, 0.2214], ["N", 0.6667, 0.6667, 0.2214], ["N", 0.8333, 1.0, 0.2214], ["N", 0.6667, 0.1667, 0.2214], ["N", 0.8333, 0.5, 0.2214], ["N", 0.0, 0.8333, 0.2214], ["N", 1.0, 0.3333, 0.2214], ["H", 0.3333, 1.0, 0.2419], ["H", 0.1667, 0.1667, 0.2419], ["H", 0.3333, 0.5, 0.2419], ["H", 0.5, 0.8333, 0.2419], ["H", 0.6667, 0.6667, 0.2419], ["H", 0.6667, 0.1667, 0.2419], ["H", 0.8333, 0.5, 0.2419], ["H", 0.0, 0.8333, 0.2419], ["H", 1.0, 0.3333, 0.2419], ["O", 0.7372, 0.8499, 0.8508], ["O", 0.4309, 0.63, 0.8481], ["Sc", 0.0777, 0.6088, 0.8127], ["Ba", 0.1223, 0.8934, 0.6848], ["Sc", 0.5141, 0.6621, 0.6166], ["Sc", 0.1996, 0.6685, 0.6205], ["O", 0.279, 0.4516, 0.7035], ["O", 0.0686, 0.5675, 0.7388], ["Ba", 0.4202, 0.0923, 0.8248], ["Ba", 0.2252, 0.407, 0.825], ["Sc", 0.6636, 0.1865, 0.6183], ["O", 0.2714, 0.8229, 0.6487], ["O", 0.9821, 0.9417, 0.9622], ["O", 0.1845, 0.9452, 0.8536], ["O", 0.6615, 0.344, 0.6013], ["Sc", 0.5275, 0.3559, 0.8758], ["O", 0.4999, 0.2403, 0.9082], ["O", 0.1421, 0.3149, 0.5997], ["O", 0.3548, 0.5121, 0.7732], ["Ba", 0.8835, 0.2564, 0.6972], ["Ba", 0.8829, 0.5335, 0.8688], ["O", 0.662, 0.8506, 0.9605], ["O", 0.0211, 0.5072, 0.6018], ["Ba", 0.8191, 0.1071, 0.8521], ["Ba", 0.8073, 0.8762, 0.7406], ["Ba", 0.7813, 0.982, 0.6403], ["O", 0.4988, 0.0122, 0.6011], ["O", 0.101, 0.5442, 0.8477], ["O", 0.0689, 0.6751, 0.9067], ["O", 0.5057, 0.1415, 0.7765], ["O", 0.8289, 0.1776, 0.6001], ["O", 0.3318, 0.3338, 0.6448], ["Ba", 0.0654, 0.5294, 0.9414], ["Sc", 0.668, 0.4707, 0.718], ["Ba", 0.1552, 0.9215, 0.9277], ["O", 0.4935, 0.3998, 0.7402], ["O", 0.8192, 0.2826, 0.6464], ["O", 0.0481, 0.2199, 0.6521], ["Sc", 0.1725, 0.178, 0.6226], ["Ba", 0.2927, 0.765, 0.8734], ["O", 0.5296, 0.0108, 0.9652], ["O", 0.8596, 0.6259, 0.698], ["O", 0.634, 0.2816, 0.8587], ["O", 0.167, 0.8293, 0.6008], ["O", 0.3515, 0.2761, 0.8555], ["Sc", 0.9941, 0.8523, 0.6185], ["Sc", 0.5208, 0.163, 0.9443], ["O", 0.0673, 0.4559, 0.7907], ["O", 0.3205, 0.6953, 0.9615], ["Ba", 0.3998, 0.7574, 0.6854], ["O", 0.6421, 0.5601, 0.8851], ["O", 0.7617, 0.1523, 0.8991], ["O", 0.8784, 0.809, 0.6535], ["Sc", 0.2339, 0.6042, 0.7639], ["Sc", 0.5765, 0.1101, 0.8869], ["O", 0.443, 0.9705, 0.9159], ["Ba", 0.8425, 0.3367, 0.7659], ["O", 0.663, 0.8257, 0.5998], ["O", 0.4999, 0.4947, 0.9615], ["O", 0.813, 0.1175, 0.7415], ["Sc", 0.4909, 0.842, 0.9402], ["Sc", 0.5879, 0.7037, 0.873], ["Sc", 0.6972, 0.6661, 0.6729], ["O", 0.0497, 0.1308, 0.8381], ["Ba", 0.546, 0.9942, 0.7418], ["O", 0.5008, 0.1664, 0.6441], ["O", 0.2648, 0.7389, 0.7943], ["O", 0.4045, 0.7179, 0.7377], ["Sc", 0.542, 0.1418, 0.6833], ["Sc", 0.9665, 0.6682, 0.7332], ["Sc", 0.331, 0.9968, 0.6239], ["O", 0.1053, 0.1031, 0.9035], ["O", 0.5064, 0.4964, 0.5997], ["O", 0.5329, 0.7465, 0.9091], ["Ba", 0.8636, 0.5324, 0.6427], ["O", 0.3769, 0.0315, 0.7061], ["O", 0.1132, 0.3135, 0.9606], ["O", 0.9993, 0.6635, 0.977], ["O", 0.8998, 0.6108, 0.8184], ["O", 0.9996, 0.0116, 0.6003], ["O", 0.8591, 0.677, 0.6009], ["O", 0.1581, 0.5127, 0.648], ["Ba", 0.3213, 0.1417, 0.7462], ["O", 0.6733, 0.2965, 0.7078], ["O", 0.3471, 0.1494, 0.9611], ["O", 0.3512, 0.6709, 0.5999], ["Ba", 0.6988, 0.6647, 0.9363], ["O", 0.7185, 0.7765, 0.7855], ["Sc", 0.2234, 0.392, 0.6663], ["Ba", 0.312, 0.3273, 0.9308], ["Ba", 0.6187, 0.5165, 0.7876], ["Sc", 0.5012, 0.3512, 0.6264], ["O", 0.0433, 0.8745, 0.7369], ["Ba", 0.5241, 0.7975, 0.8099], ["Sc", 0.4247, 0.5382, 0.7324], ["O", 0.5283, 0.9836, 0.8544], ["O", 0.3363, 0.1737, 0.601], ["O", 0.1655, 0.008, 0.6405], ["O", 0.5683, 0.7233, 0.6544], ["O", 0.6859, 0.3228, 0.9628], ["O", 0.787, 0.5376, 0.7512], ["Ba", 0.9269, 0.858, 0.8199], ["Ba", 0.9015, 0.0879, 0.9339], ["O", 0.6295, 0.0252, 0.6849], ["Sc", 0.9994, 0.3331, 0.6226], ["Sc", 0.1657, 0.1054, 0.8649], ["O", 0.6164, 0.6398, 0.7107], ["O", 0.6277, 0.4837, 0.6556]]}, "definitions": "The barrier for holes is the channel's valence edge less the insulator's, and that for electrons is the insulator's conduction edge less the channel's. By our own rule, the glass's valence edge passes over one filled level for every 20 anions, which in oxides usually puts it 0.2 to 0.7 eV under the highest, and with nitrogen can put it further. Its conduction edge passes over up to as many empty levels that are spread over fewer than ten atoms.", "run_times": ["r²SCAN and HSE06 on the channel's crystal (4 atoms): 11 s on 16 vCPUs (Intel Xeon).", "melt, quench and vibrations of the glass with PET-MAD, 6 runs (99 atoms): 822 to 1,920 s each on 4 vCPUs (AMD EPYC, Intel Xeon).", "r²SCAN relaxation of the glass in the DFT code, 6 runs (99 atoms): 348 to 1,163 s each on 16 vCPUs (Intel Xeon).", "levels of the glass in the DFT code, once with HSE06 and twice with dielectric-dependent PBE0, 6 runs (99 atoms): 363 to 711 s each on 16 vCPUs (AMD EPYC, Intel Xeon).", "melt and quench of the insulator on the channel with PET-MAD, 10 runs (276 atoms): 1,016 to 2,863 s each on 16 vCPUs (AMD EPYC, Intel Xeon).", "r²SCAN relaxation of the stack in the DFT code, 10 runs (366 atoms): 542 to 1,693 s each on 16 vCPUs (Intel Xeon)."]}